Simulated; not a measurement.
{"formula": "CrMn6P4", "space_group": "P-6m2", "property": "orbital make-up of the electronic states", "method": {"name": "r²SCAN, with Löwdin's projections of the states", "program": "our DFT code", "known_error": "In our tests on 61 crystals, our DFT code and VASP agreed within 0.05 eV on a centre and 1 point on a share nine times in ten, but another choice of orbitals often changes a share by 10 to 60% of itself, and typically moves a centre by 0.1 eV, or by 0.3 for an early metal's d and 0.7 for a metal's p."}, "notes": ["Our DFT code projects the states on free atoms' orbitals, made orthogonal by Löwdin's method, and our own script averages over energy, so counts and shares are approximate.", "A shell's centre is the mean energy of the middle 80% of its filled states, over all its element's atoms, and its marks are the means around their 10% and 90% points. Its count includes its share of the bonds, so a formally empty shell has one too.", "Energies are from the Fermi level, and states are counted down to −12 eV, or −17 for Cr 3d and P 3p. A shell may have gaps between its marks, so its centre is a mean and needn't be a level. Weight in a distant band can pull a mark far out, and the centre too.", "Densities of states are of both spins, and are converged to about 5%, except beside narrow peaks and in dips. Those at the Fermi level are averaged over about 0.1 eV, so beside a steep edge they take in its tail.", "The rest of the states lies in shells that aren't named, such as most elements' outer s, or in no orbital, as between the atoms. Most metals' empty p shells aren't projected on, so their neighbours' counts and shares take in part of that weight.", "The remaining notes are on the crystal's structure and ground state.", "r²SCAN puts the magnetic metals Cr, Fe and Co too low in energy beside many of their compounds, so one that has been made can seem unstable, most of all where that element is among its competing phases.", "r²SCAN can give a metal moments that are too large, or that the real one lacks, and can choose the wrong order."], "caution": "The crystal's structure or ground state is in some doubt; see the notes after the results.", "structure": {"cell": {"a": 6.961, "c": 3.286}, "sites": [["Cr", "1a", 0, 0, 0], ["Mn", "3j", 0.5342, 0.4658, 0], ["Mn", "3k", 0.2013, 0.7987, 0.5], ["P", "1c", "1/3", "2/3", 0], ["P", "3k", 0.8291, 0.1709, 0.5]], "relaxed_in": "r²SCAN", "starting_structure": "a calculated one from the Alexandria database"}, "values": {"filled_shells": {"Cr 3d": {"electrons_per_atom": 5.0, "centre_eV": -2.11, "lower_mark_eV": -5.2, "upper_mark_eV": -0.9}, "Mn 3d": {"electrons_per_atom": 5.9, "centre_eV": -2.5, "lower_mark_eV": -5.2, "upper_mark_eV": -0.8}, "P 3p": {"electrons_per_atom": 3.8, "centre_eV": -5.09, "lower_mark_eV": -7.1, "upper_mark_eV": -2.5}}, "states_at_the_fermi_level_per_eV_per_atom": 0.34, "mean_states_per_eV_per_atom_in_ranges_from_the_fermi_level": {"−1.5 to 0 eV": 0.78, "−0.3 to 0 eV": 0.34, "0 to 0.3 eV": 0.4, "0 to 1.5 eV": 0.63}, "shares_at_the_fermi_level_percent": {"Mn 3d": 73, "P 3p": 11, "Cr 3d": 7, "the rest": 8}, "states_at_the_fermi_level_per_eV_per_atom_of_its_element": {"Cr 3d": 0.26, "Mn 3d": 0.46, "P 3p": 0.11}}, "ground_state": {"method": "r²SCAN", "program": "our DFT code", "energy_above_hull_meV_per_atom": 45, "magnetic_order": "ferromagnetic", "kind_of_order_is_decided_in_this_method": false}, "repeats": [{"of": "the analysis of the shells", "report": ["Our own script projected VASP's r²SCAN states of our DFT code's structure on free atoms' orbitals, made orthogonal by Löwdin's method, so counts and shares are approximate.", "Filled states per atom, of the shells that this analysis covers, with their centre, and in brackets their mean energies around the 10% and the 90% mark: Cr 3d, 5.0 electrons at −2.12 eV (−5.20 to −0.91); Mn 3d, 5.9 electrons at −2.50 eV (−5.22 to −0.79); P 3p, 3.8 electrons at −5.10 eV (−7.13 to −2.46).", "Energies are from the Fermi level, and states are counted down to −12 eV, or −17 for Cr 3d and P 3p. A shell may have gaps between its marks, and a little weight in a distant band can pull either one far out."]}, {"of": "the analysis of the Fermi level", "report": ["Our own script projected VASP's r²SCAN states of our DFT code's structure on free atoms' orbitals, made orthogonal by Löwdin's method, so counts and shares are approximate.", "States at the Fermi level, per eV and per atom of each element: Cr 3d 0.256, Mn 3d 0.446 and P 3p 0.104. So the states there are 7% Cr 3d, 73% Mn 3d, 11% P 3p and 8% in other orbitals.", "All the states, of both spins, per eV and atom: 0.333 at the Fermi level. Below it they average 0.343 over 0.3 eV and 0.784 over 1.5 eV, and above it 0.394 and 0.631.", "Within 1.5 eV of the Fermi level, and averaged over about 0.1 eV, that density is highest (1.28) at −0.95 eV, and stays above half of that from −2.53 to −0.68 eV, which reaches beyond those 1.5 eV. It is lowest (0.30) at −0.10 eV."]}], "notes_on_the_results": {"notes": ["Within 1.5 eV of the Fermi level the density of states, per eV and atom and averaged over about 0.1 eV, is highest (1.29) at −0.95 eV. It stays above half of that from −2.53 to −0.68 eV, which reaches beyond those 1.5 eV. Within 1.5 eV of the Fermi level it is lowest (0.30) at −0.10 eV.", "The remaining notes are on the crystal's structure and ground state.", "The magnetic order is undecided, since the lowest states are too close to rank with confidence."]}, "run_times": {"this_property": ["Our DFT code, r²SCAN single point with density of states (11 atoms, 396 k-points, 2,420-point k-mesh for the density of states, spin-polarised): 53 s on 16 vCPUs (AMD EPYC)."]}}